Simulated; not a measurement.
{"formula": "La2Pd4InSn", "space_group": "P-3m1", "property": "optical response and colour of a metal", "method": {"name": "r²SCAN", "program": "dft", "known_error": "In our tests on 21 metals, its reflectance near 633 nm missed the measured one by 4 percentage points in the median, but by 19 to 28 in copper, TiN and AuAl₂, and in an earlier test by 38 in VN."}, "notes": ["The spectrum is that of independent particles, without local fields or spin–orbit coupling. The free electrons' damping isn't calculated, but taken as 0.1 eV. The transitions between bands are smeared by 0.1 eV, and their lifetimes, which would smooth peaks and dips, are left out.", "A reflectance is a flat surface's at normal incidence, and the colour is that of its mirror reflection in daylight. They and ε are means over polarisations. The film is free-standing and has that mean ε, and the sunlight is AM1.5G. The sphere is far smaller than the wavelength, and a value for a range is a mean over photon energy. The dip is the lowest clear local minimum from 390 to 750 nm, and its place is only rough.", "r²SCAN misplaces the f levels of La, so the transitions from or to them are unreliable.", "The lowest plasmon is taken as the first energy at which ε₁ rises through zero with an ε₂ under 2, or under 5 if that zero is sharp. The strongest peak of energy loss can lie far higher. Over 8 eV ε₁ often grazes zero, so the plasmon can be many eV wide, and another zero could have counted. Its energy hasn't been tested against measurement."], "structure": {"cell": {"a": 4.664, "c": 9.384}, "sites": [["La", "2d", "1/3", "2/3", 0.251], ["Pd", "2d", "1/3", "2/3", 0.5775], ["Pd", "2d", "1/3", "2/3", 0.9257], ["In", "1a", 0, 0, 0], ["Sn", "1b", 0, 0, 0.5]], "relaxed_in": "r²SCAN", "starting_structure": "a calculated one from the Open Quantum Materials Database"}, "values": {"unscreened_plasma_energy_of_free_electrons_eV": 4.39, "least_unscreened_plasma_energy_over_polarisations_eV": 2.61, "polarisation_of_plasmon_and_onset": "across c", "lowest_plasmon_eV": 11.51, "interband_onset_eV": null, "reflectance_percent": {"450 nm": 36, "550 nm": 31, "633 nm": 47, "650 nm": 53}, "permittivity_at_633_nm": {"ε1": -3.5, "ε2": 6.3}, "dip_in_reflectance": {"wavelength_nm": 550, "reflectance_percent": 31}, "interband_ε2": {"0.5 eV": 87, "0.75 eV": 36, "1 eV": 23, "1.25 eV": 12, "1.5 eV": 11, "2 eV": 5.8, "3 eV": 9.9, "5 eV": 7.9}, "plasmonic_quality_−ε1/ε2_at_633_nm": 0.55, "colour_CIELAB": {"L*": 65, "a*": 11, "b*": -2, "C*": 11}, "sunlight_absorbed_by_an_opaque_piece_percent": 41, "daylight_through_a_10_nm_film_percent": 52, "width_of_hyperbolic_range_eV": 0.0, "absorption_of_a_small_sphere_in_water_um2_per_um3": {"400 to 700 nm": 24, "700 to 1350 nm": 6.5}, "mean_interband_ε2_from_800_to_2500_nm": 28}, "ground_state": {"method": "r²SCAN", "program": "dft", "energy_above_hull_meV_per_atom": 16, "magnetic_order": "none"}, "notes_on_the_results": {"notes": ["The free electrons' plasma energy is 4.39 eV (5.1 across c and 2.6 along c). The plasmon is given for light polarised across c, where the crystal conducts best. That polarisation's ε₁ first rises through zero at 2.05 eV, but with an ε₂ of 4.6 that is too damped to count as a plasmon. With such a loss a zero counts only if its width is under a fifth of its energy, and this one's width is 0.48 eV. The lowest zero that is sharp, or has little loss, is the plasmon at 11.51 eV.", "Up to 8 eV, the mean ε₂ of the transitions between bands has a local peak of 11 at 3.2 eV. For light polarised across c, the ε₂ of the transitions between bands is already over 1 at 0.3 eV, the lowest energy that is looked at, so no onset is given. A clear window, in which it stays under 1 just above the plasmon, is looked for only where the plasmon lies under 5 eV.", "At 633 nm, by axis, ε is −1.8 + 4.2i across c and −6.8 + 10i along c. Depending on the polarisation, it reflects 41% across c and 60% along c, a contrast of 19 points.", "Between 0.5 and 5 eV, a small sphere of it in water absorbs with its most prominent peak at 1.89 eV, where its cross-section for each volume is 38 μm² per μm³ and ε is −3.3 + 4.0i for the polarisation that absorbs most. By 5 eV that cross-section has risen further, to 61. The sphere's plasmon needs ε₁ near −3.5 and a small ε₂.", "From 6.04 eV to 7.00 eV, ε₁ is negative for one polarisation and positive for another, and that is the widest of several such stretches. But to count as hyperbolic it has to be larger in size than ε₂ in both, and no such range is 0.05 eV wide. Within that stretch it comes nearest at 6.72 eV, where ε is −1.6 + 4.0i across c and 1.0 + 5.7i along c."]}, "run_times": {"this_property": ["r²SCAN single point with independent-particle optics (8 atoms, 450 k-points, 157 bands, k·p interpolation between the k-points): 99 s on 4 vCPUs (AMD EPYC)."]}}